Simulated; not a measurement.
{"series": "A free film of a compound in the phase rutile (P4₂/mnm) with (110) faces, 6 layers of cations thick, in a 2×1 cell, at its crystal's own lattice, bare, doped with 1 × (1 Hf for the host's cation) in the cell", "what_changes": "the compound", "about": "These values are gathered from the members' own records, and the series may have further members that aren't given here. A pair of members is compared in the methods that have both. The methods disagree on it if two put it in opposite orders, each by more than any stated margin, and it's otherwise too close to tell if one is within that margin. Signs are counted likewise. A percentage is null where the mean size is within the margin. Agreement between methods doesn't show that they're right.", "quantities": [{"quantity": "the segregation energy from the middle to the top layer, in eV for each atom of the first-named dopant", "methods_and_checks": ["Single points, in VASP unless another code is named, on r²SCAN+rVV10 structures that the learned potential PET-MAD searched, at 0 K with static nuclei. One-shot HSE06 is HSE06's energy and levels on r²SCAN+rVV10's orbitals, without self-consistency. Each member is in the lowest form that was found to keep its phase and its dopants' depth, and their sites in those needn't be alike. r²SCAN+rVV10's segregation energies, against 4 estimated from annealed surfaces (Y in ZrO2 and Al2O3, Ca in MgO and Mg in Al2O3): 143% off on average (our mark is 50%), and 3 are too large in size; 4 of 4 have the right sign. This missed our marks. Their trends across dopants, and the solution energies, are unchecked. A search with twice the effort, from another seed, found a lower form, by over 0.05 eV a cell, in 3 of 35 of the dopants' depths that keep their phase. The largest gain was 1.05 eV a cell, or 70% of their mean solution energy."], "members": [{"member": "TiO2", "r²SCAN+rVV10": 0.112, "r²SCAN": 0.101, "PBEsol": 0.1, "LDA": 0.109, "one-shot HSE06": 0.099}, {"member": "GeO2", "r²SCAN+rVV10": -0.227, "r²SCAN": -0.214, "PBEsol": -0.176, "LDA": -0.243, "one-shot HSE06": -0.232}], "agreement": {"margin": 0.03, "all methods": {"on_each_member's_sign": {"agree": 2, "disagree": 0}, "on_each_pair's_order": {"agree": 1, "disagree": 0}}, "r²SCAN against r²SCAN+rVV10": {"on_each_member's_sign": {"agree": 2, "disagree": 0}, "on_each_pair's_order": {"agree": 1, "disagree": 0}, "mean_difference": 0.001, "mean_absolute_difference_as_percent_of_the_mean_size": 7.1, "mean_absolute_difference_in_changes_between_members_as_percent_of_their_mean_size": 7.1}, "PBEsol against r²SCAN+rVV10": {"on_each_member's_sign": {"agree": 2, "disagree": 0}, "on_each_pair's_order": {"agree": 1, "disagree": 0}, "mean_difference": 0.0195, "mean_absolute_difference_as_percent_of_the_mean_size": 18.6, "mean_absolute_difference_in_changes_between_members_as_percent_of_their_mean_size": 18.6}, "LDA against r²SCAN+rVV10": {"on_each_member's_sign": {"agree": 2, "disagree": 0}, "on_each_pair's_order": {"agree": 1, "disagree": 0}, "mean_difference": -0.0095, "mean_absolute_difference_as_percent_of_the_mean_size": 5.6, "mean_absolute_difference_in_changes_between_members_as_percent_of_their_mean_size": 3.8}, "one-shot HSE06 against r²SCAN+rVV10": {"on_each_member's_sign": {"agree": 2, "disagree": 0}, "on_each_pair's_order": {"agree": 1, "disagree": 0}, "mean_difference": -0.009, "mean_absolute_difference_as_percent_of_the_mean_size": 5.3, "mean_absolute_difference_in_changes_between_members_as_percent_of_their_mean_size": 2.4}}}, {"quantity": "the segregation energy from the middle to the second layer, in eV for each atom of the first-named dopant", "methods_and_checks": ["Single points, in VASP unless another code is named, on r²SCAN+rVV10 structures that the learned potential PET-MAD searched, at 0 K with static nuclei. One-shot HSE06 is HSE06's energy and levels on r²SCAN+rVV10's orbitals, without self-consistency. Each member is in the lowest form that was found to keep its phase and its dopants' depth, and their sites in those needn't be alike. r²SCAN+rVV10's segregation energies, against 4 estimated from annealed surfaces (Y in ZrO2 and Al2O3, Ca in MgO and Mg in Al2O3): 143% off on average (our mark is 50%), and 3 are too large in size; 4 of 4 have the right sign. This missed our marks. Their trends across dopants, and the solution energies, are unchecked. A search with twice the effort, from another seed, found a lower form, by over 0.05 eV a cell, in 3 of 35 of the dopants' depths that keep their phase. The largest gain was 1.05 eV a cell, or 70% of their mean solution energy."], "members": [{"member": "TiO2", "r²SCAN+rVV10": -0.039, "r²SCAN": -0.042, "PBEsol": -0.036, "LDA": -0.027, "one-shot HSE06": -0.042}, {"member": "GeO2", "r²SCAN+rVV10": -0.186, "r²SCAN": -0.185, "PBEsol": -0.167, "LDA": -0.16, "one-shot HSE06": -0.201}], "agreement": {"margin": 0.03, "all methods": {"on_each_member's_sign": {"agree": 1, "disagree": 0, "too_close_to_tell": 1}, "on_each_pair's_order": {"agree": 1, "disagree": 0}}, "r²SCAN against r²SCAN+rVV10": {"on_each_member's_sign": {"agree": 2, "disagree": 0}, "on_each_pair's_order": {"agree": 1, "disagree": 0}, "mean_difference": -0.001, "mean_absolute_difference_as_percent_of_the_mean_size": 1.8, "mean_absolute_difference_in_changes_between_members_as_percent_of_their_mean_size": 2.7}, "PBEsol against r²SCAN+rVV10": {"on_each_member's_sign": {"agree": 2, "disagree": 0}, "on_each_pair's_order": {"agree": 1, "disagree": 0}, "mean_difference": 0.011, "mean_absolute_difference_as_percent_of_the_mean_size": 9.8, "mean_absolute_difference_in_changes_between_members_as_percent_of_their_mean_size": 10.9}, "LDA against r²SCAN+rVV10": {"on_each_member's_sign": {"agree": 1, "disagree": 0, "too_close_to_tell": 1}, "on_each_pair's_order": {"agree": 1, "disagree": 0}, "mean_difference": 0.019, "mean_absolute_difference_as_percent_of_the_mean_size": 16.9, "mean_absolute_difference_in_changes_between_members_as_percent_of_their_mean_size": 9.5}, "one-shot HSE06 against r²SCAN+rVV10": {"on_each_member's_sign": {"agree": 2, "disagree": 0}, "on_each_pair's_order": {"agree": 1, "disagree": 0}, "mean_difference": -0.009, "mean_absolute_difference_as_percent_of_the_mean_size": 8.0, "mean_absolute_difference_in_changes_between_members_as_percent_of_their_mean_size": 8.2}}}, {"quantity": "the segregation energy from the second to the top layer, in eV for each atom of the first-named dopant", "methods_and_checks": ["Single points, in VASP unless another code is named, on r²SCAN+rVV10 structures that the learned potential PET-MAD searched, at 0 K with static nuclei. One-shot HSE06 is HSE06's energy and levels on r²SCAN+rVV10's orbitals, without self-consistency. Each member is in the lowest form that was found to keep its phase and its dopants' depth, and their sites in those needn't be alike. r²SCAN+rVV10's segregation energies, against 4 estimated from annealed surfaces (Y in ZrO2 and Al2O3, Ca in MgO and Mg in Al2O3): 143% off on average (our mark is 50%), and 3 are too large in size; 4 of 4 have the right sign. This missed our marks. Their trends across dopants, and the solution energies, are unchecked. A search with twice the effort, from another seed, found a lower form, by over 0.05 eV a cell, in 3 of 35 of the dopants' depths that keep their phase. The largest gain was 1.05 eV a cell, or 70% of their mean solution energy."], "members": [{"member": "TiO2", "r²SCAN+rVV10": 0.151, "r²SCAN": 0.143, "PBEsol": 0.136, "LDA": 0.136, "one-shot HSE06": 0.141}, {"member": "GeO2", "r²SCAN+rVV10": -0.041, "r²SCAN": -0.028, "PBEsol": -0.009, "LDA": -0.084, "one-shot HSE06": -0.032}], "agreement": {"margin": 0.03, "all methods": {"on_each_member's_sign": {"agree": 1, "disagree": 0, "too_close_to_tell": 1}, "on_each_pair's_order": {"agree": 1, "disagree": 0}}, "r²SCAN against r²SCAN+rVV10": {"on_each_member's_sign": {"agree": 1, "disagree": 0, "too_close_to_tell": 1}, "on_each_pair's_order": {"agree": 1, "disagree": 0}, "mean_difference": 0.0025, "mean_absolute_difference_as_percent_of_the_mean_size": 10.9, "mean_absolute_difference_in_changes_between_members_as_percent_of_their_mean_size": 10.9}, "PBEsol against r²SCAN+rVV10": {"on_each_member's_sign": {"agree": 1, "disagree": 0, "too_close_to_tell": 1}, "on_each_pair's_order": {"agree": 1, "disagree": 0}, "mean_difference": 0.0085, "mean_absolute_difference_as_percent_of_the_mean_size": 24.5, "mean_absolute_difference_in_changes_between_members_as_percent_of_their_mean_size": 24.5}, "LDA against r²SCAN+rVV10": {"on_each_member's_sign": {"agree": 2, "disagree": 0}, "on_each_pair's_order": {"agree": 1, "disagree": 0}, "mean_difference": -0.029, "mean_absolute_difference_as_percent_of_the_mean_size": 30.2, "mean_absolute_difference_in_changes_between_members_as_percent_of_their_mean_size": 14.6}, "one-shot HSE06 against r²SCAN+rVV10": {"on_each_member's_sign": {"agree": 2, "disagree": 0}, "on_each_pair's_order": {"agree": 1, "disagree": 0}, "mean_difference": -0.0005, "mean_absolute_difference_as_percent_of_the_mean_size": 9.9, "mean_absolute_difference_in_changes_between_members_as_percent_of_their_mean_size": 9.9}}}, {"quantity": "the solution energy in the middle, against the dopants' and the host's own compounds, in eV for each atom of the first-named dopant", "methods_and_checks": ["Single points, in VASP unless another code is named, on r²SCAN+rVV10 structures that the learned potential PET-MAD searched, at 0 K with static nuclei. One-shot HSE06 is HSE06's energy and levels on r²SCAN+rVV10's orbitals, without self-consistency. Each member is in the lowest form that was found to keep its phase and its dopants' depth, and their sites in those needn't be alike. r²SCAN+rVV10's segregation energies, against 4 estimated from annealed surfaces (Y in ZrO2 and Al2O3, Ca in MgO and Mg in Al2O3): 143% off on average (our mark is 50%), and 3 are too large in size; 4 of 4 have the right sign. This missed our marks. Their trends across dopants, and the solution energies, are unchecked. A search with twice the effort, from another seed, found a lower form, by over 0.05 eV a cell, in 3 of 35 of the dopants' depths that keep their phase. The largest gain was 1.05 eV a cell, or 70% of their mean solution energy."], "members": [{"member": "TiO2", "r²SCAN+rVV10": 0.586, "r²SCAN": 0.571, "PBEsol": 0.556, "LDA": 0.514, "one-shot HSE06": 0.504}, {"member": "GeO2", "r²SCAN+rVV10": 1.535, "r²SCAN": 1.527, "PBEsol": 1.516, "LDA": 1.464, "one-shot HSE06": 1.447}], "agreement": {"margin": 0.03, "all methods": {"on_each_member's_sign": {"agree": 2, "disagree": 0}, "on_each_pair's_order": {"agree": 1, "disagree": 0}}, "r²SCAN against r²SCAN+rVV10": {"on_each_member's_sign": {"agree": 2, "disagree": 0}, "on_each_pair's_order": {"agree": 1, "disagree": 0}, "mean_difference": -0.0115, "mean_absolute_difference_as_percent_of_the_mean_size": 1.1, "mean_absolute_difference_in_changes_between_members_as_percent_of_their_mean_size": 0.7}, "PBEsol against r²SCAN+rVV10": {"on_each_member's_sign": {"agree": 2, "disagree": 0}, "on_each_pair's_order": {"agree": 1, "disagree": 0}, "mean_difference": -0.0245, "mean_absolute_difference_as_percent_of_the_mean_size": 2.3, "mean_absolute_difference_in_changes_between_members_as_percent_of_their_mean_size": 1.2}, "LDA against r²SCAN+rVV10": {"on_each_member's_sign": {"agree": 2, "disagree": 0}, "on_each_pair's_order": {"agree": 1, "disagree": 0}, "mean_difference": -0.0715, "mean_absolute_difference_as_percent_of_the_mean_size": 6.7, "mean_absolute_difference_in_changes_between_members_as_percent_of_their_mean_size": 0.1}, "one-shot HSE06 against r²SCAN+rVV10": {"on_each_member's_sign": {"agree": 2, "disagree": 0}, "on_each_pair's_order": {"agree": 1, "disagree": 0}, "mean_difference": -0.085, "mean_absolute_difference_as_percent_of_the_mean_size": 8.0, "mean_absolute_difference_in_changes_between_members_as_percent_of_their_mean_size": 0.6}}}, {"quantity": "the solution energy in the top layer, against the dopants' and the host's own compounds, in eV for each atom of the first-named dopant", "methods_and_checks": ["Single points, in VASP unless another code is named, on r²SCAN+rVV10 structures that the learned potential PET-MAD searched, at 0 K with static nuclei. One-shot HSE06 is HSE06's energy and levels on r²SCAN+rVV10's orbitals, without self-consistency. Each member is in the lowest form that was found to keep its phase and its dopants' depth, and their sites in those needn't be alike. r²SCAN+rVV10's segregation energies, against 4 estimated from annealed surfaces (Y in ZrO2 and Al2O3, Ca in MgO and Mg in Al2O3): 143% off on average (our mark is 50%), and 3 are too large in size; 4 of 4 have the right sign. This missed our marks. Their trends across dopants, and the solution energies, are unchecked. A search with twice the effort, from another seed, found a lower form, by over 0.05 eV a cell, in 3 of 35 of the dopants' depths that keep their phase. The largest gain was 1.05 eV a cell, or 70% of their mean solution energy."], "members": [{"member": "TiO2", "r²SCAN+rVV10": 0.698, "r²SCAN": 0.672, "PBEsol": 0.656, "LDA": 0.623, "one-shot HSE06": 0.603}, {"member": "GeO2", "r²SCAN+rVV10": 1.308, "r²SCAN": 1.314, "PBEsol": 1.341, "LDA": 1.221, "one-shot HSE06": 1.215}], "agreement": {"margin": 0.03, "all methods": {"on_each_member's_sign": {"agree": 2, "disagree": 0}, "on_each_pair's_order": {"agree": 1, "disagree": 0}}, "r²SCAN against r²SCAN+rVV10": {"on_each_member's_sign": {"agree": 2, "disagree": 0}, "on_each_pair's_order": {"agree": 1, "disagree": 0}, "mean_difference": -0.01, "mean_absolute_difference_as_percent_of_the_mean_size": 1.6, "mean_absolute_difference_in_changes_between_members_as_percent_of_their_mean_size": 5.2}, "PBEsol against r²SCAN+rVV10": {"on_each_member's_sign": {"agree": 2, "disagree": 0}, "on_each_pair's_order": {"agree": 1, "disagree": 0}, "mean_difference": -0.0045, "mean_absolute_difference_as_percent_of_the_mean_size": 3.7, "mean_absolute_difference_in_changes_between_members_as_percent_of_their_mean_size": 12.3}, "LDA against r²SCAN+rVV10": {"on_each_member's_sign": {"agree": 2, "disagree": 0}, "on_each_pair's_order": {"agree": 1, "disagree": 0}, "mean_difference": -0.081, "mean_absolute_difference_as_percent_of_the_mean_size": 8.1, "mean_absolute_difference_in_changes_between_members_as_percent_of_their_mean_size": 2.0}, "one-shot HSE06 against r²SCAN+rVV10": {"on_each_member's_sign": {"agree": 2, "disagree": 0}, "on_each_pair's_order": {"agree": 1, "disagree": 0}, "mean_difference": -0.094, "mean_absolute_difference_as_percent_of_the_mean_size": 9.4, "mean_absolute_difference_in_changes_between_members_as_percent_of_their_mean_size": 0.3}}}, {"quantity": "the change in the top's vacuum level over the bottom's, with the dopants in the top layer, in eV", "methods_and_checks": ["Single points, in VASP unless another code is named, on r²SCAN+rVV10 structures that the learned potential PET-MAD searched, at 0 K with static nuclei. One-shot HSE06 is HSE06's energy and levels on r²SCAN+rVV10's orbitals, without self-consistency. Each member is in the lowest form that was found to keep its phase and its dopants' depth, and their sites in those needn't be alike. It hasn't been checked against measurements. A search with twice the effort, from another seed, found a lower form, by over 0.05 eV a cell, in 3 of 35 of the dopants' depths that keep their phase. The largest gain was 1.05 eV a cell, or 70% of their mean solution energy. A doped film often has several nearly tied forms, and which is lowest can change the vacuum's step by 1 eV, or as much as its whole size."], "members": [{"member": "TiO2", "r²SCAN+rVV10": 0.22, "r²SCAN": 0.22, "PBEsol": 0.2, "LDA": 0.19}, {"member": "GeO2", "r²SCAN+rVV10": -0.24, "r²SCAN": -0.24, "PBEsol": -0.2, "LDA": -0.21}], "agreement": {"margin": 0.05, "all methods": {"on_each_member's_sign": {"agree": 2, "disagree": 0}, "on_each_pair's_order": {"agree": 1, "disagree": 0}}, "r²SCAN against r²SCAN+rVV10": {"on_each_member's_sign": {"agree": 2, "disagree": 0}, "on_each_pair's_order": {"agree": 1, "disagree": 0}, "mean_difference": 0.0, "mean_absolute_difference_as_percent_of_the_mean_size": 0.0, "mean_absolute_difference_in_changes_between_members_as_percent_of_their_mean_size": 0.0}, "PBEsol against r²SCAN+rVV10": {"on_each_member's_sign": {"agree": 2, "disagree": 0}, "on_each_pair's_order": {"agree": 1, "disagree": 0}, "mean_difference": 0.01, "mean_absolute_difference_as_percent_of_the_mean_size": 13.0, "mean_absolute_difference_in_changes_between_members_as_percent_of_their_mean_size": 13.0}, "LDA against r²SCAN+rVV10": {"on_each_member's_sign": {"agree": 2, "disagree": 0}, "on_each_pair's_order": {"agree": 1, "disagree": 0}, "mean_difference": 0.0, "mean_absolute_difference_as_percent_of_the_mean_size": 13.0, "mean_absolute_difference_in_changes_between_members_as_percent_of_their_mean_size": 13.0}}}]}